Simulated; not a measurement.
{"formula": "Zr5AlPb2", "space_group": "I4/mcm", "property": "magnetic ground state among collinear orders", "method": {"name": "r²SCAN", "program": "dft", "known_error": "On metals with no moment on V to Ni or in an f shell in our tests, it told rightly whether a magnet has a net moment or is an antiferromagnet in 4 of 7, gave moments to 7 of 18 that have no magnetic order, and made weak magnets' moments several times too large. Its competing phases and elements may have used one too. Put on one zero, their energies agreed within 0.13 meV per atom in nine of ten, but about one magnetic run in fifty ended in another state."}, "notes": ["The moments are spins alone, and a site's is that within a sphere whose radius is about 0.4 of its atom's shortest bond.", "A label such as Zr2 counts that element's sites, in the structure's order.", "The values with spin–orbit coupling rest on a further run, with no atom moved and the spins started along c. All the others leave it out."], "caution": "Some of these results are doubtful; see the notes after them.", "values": {"magnetic_order": "ferromagnetic", "kind_of_order_is_decided_in_this_method": false, "net_moment_μB_per_formula_unit": 0.72, "magnetisation_T": 0.047, "site_moments_μB": {"Zr2": 0.11}, "spin_polarisation_at_fermi_level_percent": -32, "with_spin_orbit": {"net_spin_moment_μB_per_formula_unit": 0.69}, "without_it_on_the_same_k_points": {"net_spin_moment_μB_per_formula_unit": 0.57}}, "structure": {"cell": {"a": 11.329, "c": 5.573}, "sites": [["Zr", "4b", 0, 0.5, 0.25], ["Zr", "16k", 0.0756, 0.2122, 0], ["Al", "4a", 0, 0, 0.25], ["Pb", "8h", 0.1645, 0.6645, 0]], "relaxed_in": "r²SCAN", "starting_structure": "a calculated one from the Materials Cloud three-dimensional crystals database, as copied in the data set Massive Atomic Diversity"}, "ground_state": {"method": "r²SCAN", "program": "dft", "energy_above_hull_meV_per_atom": 0}, "notes_on_the_results": {"notes": ["The polarisation is averaged over about 0.1 eV, and is negative since it favours the minority spin.", "The magnetic order is undecided, since the lowest states are too close to rank with confidence. One of them has no moments, and the values are for another. DFT often gives a metal weak moments that the real one lacks, so this one's may not be real.", "No state is clearly lower than this one, of those found from seven collinear starts. With the full k-points, and relaxed only where that promised a gain, the best other state, which has no moments, lies 0.7 meV per magnetic atom higher. One rougher run, whose opposed spins are slight within the atomic spheres, ended 0.6 meV per magnetic atom below parallel spins, and isn't counted among the other states. The atoms that count as magnetic here are 4/5 of the Zr."]}}